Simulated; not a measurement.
{"formula": "SrPt4B", "space_group": "P6/mmm", "property": "orbital make-up of the electronic states", "method": {"name": "r²SCAN, with Löwdin's projections of the states", "program": "our DFT code", "known_error": "In our tests on 61 crystals, our DFT code and VASP agreed within 0.05 eV on a centre and 1 point on a share nine times in ten, but another choice of orbitals often changes a share by 10 to 60% of itself, and typically moves a centre by 0.1 eV, or by 0.3 for an early metal's d and 0.7 for a metal's p."}, "notes": ["Our DFT code projects the states on free atoms' orbitals, made orthogonal by Löwdin's method, and our own script averages over energy, so counts and shares are approximate.", "A shell's centre is the mean energy of the middle 80% of its filled states, over all its element's atoms, and its marks are the means around their 10% and 90% points. Its count includes its share of the bonds, so a formally empty shell has one too.", "Energies are from the Fermi level, and states are counted down to −12 eV, or −17 for B 2p. A shell may have gaps between its marks, so its centre is a mean and needn't be a level. Weight in a distant band can pull a mark far out, and the centre too.", "Densities of states are of both spins, and are converged to about 5%, except beside narrow peaks and in dips. Those at the Fermi level are averaged over about 0.1 eV, so beside a steep edge they take in its tail.", "The rest of the states lies in shells that aren't named, such as most elements' outer s, or in no orbital, as between the atoms. Most metals' empty p shells aren't projected on, so their neighbours' counts and shares take in part of that weight.", "The empty d shell of Sr is projected on for the shares, and not for the counts.", "The d shell of Sr is wide enough to take in part of the neighbours' states, so its weight at the Fermi level can be too high.", "These states are calculated without spin–orbit coupling, which would split Pt 5d."], "structure": {"cell": {"a": 5.544, "c": 7.534}, "sites": [["Sr", "1a", 0, 0, 0], ["Sr", "1b", 0, 0, 0.5], ["Pt", "2c", "1/3", "2/3", 0], ["Pt", "6i", 0.5, 0, 0.3018], ["B", "2d", "1/3", "2/3", 0.5]], "relaxed_in": "r²SCAN", "starting_structure": "a calculated one, made by putting other elements into a structure from the Materials Project or the Crystallography Open Database and relaxing it with the learned potential PET-OMat"}, "values": {"filled_shells": {"Pt 5d": {"electrons_per_atom": 9.0, "centre_eV": -3.24, "lower_mark_eV": -5.9, "upper_mark_eV": -0.9}, "B 2p": {"electrons_per_atom": 2.5, "centre_eV": -5.17, "lower_mark_eV": -7.5, "upper_mark_eV": -1.2}}, "states_at_the_fermi_level_per_eV_per_atom": 0.44, "mean_states_per_eV_per_atom_in_ranges_from_the_fermi_level": {"−1.5 to 0 eV": 0.86, "−0.3 to 0 eV": 0.6, "0 to 0.3 eV": 0.33, "0 to 1.5 eV": 0.31}, "shares_at_the_fermi_level_percent": {"Pt 5d": 75, "B 2p": 7, "Sr 4d": 4, "the rest": 14}, "states_at_the_fermi_level_per_eV_per_atom_of_its_element": {"Sr 4d": 0.11, "Pt 5d": 0.5, "B 2p": 0.18}}, "ground_state": {"method": "r²SCAN", "program": "our DFT code", "energy_above_hull_meV_per_atom": 0, "magnetic_order": "none"}, "notes_on_the_results": {"notes": ["Within 1.5 eV of the Fermi level the density of states, per eV and atom and averaged over about 0.1 eV, is highest (1.34) at −0.80 eV. It stays above half of that from −1.13 to −0.23 eV. Within 1.5 eV of the Fermi level it is lowest (0.19) at +0.40 eV."]}, "run_times": {"this_property": ["Our DFT code, r²SCAN single point with density of states, 2 runs (12 atoms, 320 k-points, 1,764-point k-mesh for the density of states): 18 s each on 16 vCPUs (AMD EPYC).", "Of these, the runs added for the analysis of the shells (methods run: r²SCAN) used 4.8 vCPU-minutes.", "Of these, the runs added for the analysis of the Fermi level (methods run: r²SCAN) used 4.8 vCPU-minutes.", "A calculation may also rest on runs that weren't added for it."]}}